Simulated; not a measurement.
{"formula": "LiZn3F8", "space_group": "Cm", "property": "magnetic ground state among collinear orders", "method": {"name": "r²SCAN", "program": "dft", "known_error": "On oxides and halides that come out as metals without a U in our tests, it told rightly whether a magnet has a net moment or is an antiferromagnet in 25 of 44, and gave moments to 32 of 38 that have no magnetic order. Its competing phases and elements may have used any of our builds. Put on one zero, their energies agreed within 0.13 meV per atom in nine of ten, but about one magnetic run in fifty ended in another state."}, "notes": ["The moments are spins alone, and a site's is that within a sphere whose radius is about 0.4 of its atom's shortest bond.", "A label such as Zn1 counts that element's sites, in the structure's order.", "Without a U, r²SCAN can turn an insulating oxide or halide with moments into a metal.", "r²SCAN can give a metal moments that are too large, or that the real one lacks, and can choose the wrong order."], "caution": "Some of these results are doubtful; see the notes after them.", "structure": {"cell": {"a": 12.945, "b": 3.867, "c": 6.501, "beta": 108.39}, "sites": [["Li", "2a", 0, 0, 0], ["Zn", "2a", 0.0858, 0, 0.5873], ["Zn", "2a", 0.2963, 0, 0.9895], ["Zn", "2a", 0.3901, 0, 0.5984], ["F", "2a", 0.05, 0, 0.2926], ["F", "2a", 0.1291, 0, 0.8997], ["F", "2a", 0.2486, 0, 0.657], ["F", "2a", 0.3293, 0, 0.2937], ["F", "2a", 0.4455, 0, 0.9226], ["F", "2a", 0.5549, 0, 0.5914], ["F", "2a", 0.8124, 0, 0.9842], ["F", "2a", 0.9234, 0, 0.6206]], "relaxed_in": "r²SCAN", "starting_structure": "a calculated one from the Alexandria database"}, "values": {"magnetic_order": "ferromagnetic", "kind_of_order_is_decided_in_this_method": false, "net_moment_μB_per_formula_unit": 0.98, "magnetisation_T": 0.074, "site_moments_μB": {"Zn1": 0.17, "Zn2": 0.13, "Zn3": 0.08, "F1": 0.12, "F2": 0.09, "F3": 0.05, "F4": 0.09, "F5": 0.05, "F6": 0.1, "F7": 0.1, "F8": 0.03}, "spin_polarisation_at_fermi_level_percent": -59, "whole_band_gap_of_the_insulating_spin_eV": 5.66, "list_of_orders": [{"order": "parallel spins", "energy_meV_per_magnetic_atom": 0}, {"order": "spins opposed in all of the Zn1–Zn1 pairs at 6.50 Å and all at 6.76 Å", "energy_meV_per_magnetic_atom": 0.8}, {"order": "spins opposed in none of the Zn1–Zn1 pairs at 6.50 Å and all at 6.76 Å", "energy_meV_per_magnetic_atom": 1.0}, {"order": "spins opposed in all of the Zn1–Zn1 pairs at 6.50 Å and none at 6.76 Å", "energy_meV_per_magnetic_atom": 1.3}]}, "ground_state": {"method": "r²SCAN", "program": "dft", "energy_above_hull_meV_per_atom": 55}, "notes_on_the_results": {"notes": ["By their coarse meshes of k-points, the list's energies can be several meV off.", "The polarisation is averaged over about 0.1 eV, and is negative since it favours the minority spin.", "The magnetic order is undecided, since the lowest states are too close to rank with confidence. One of them has opposed spins and no net moment, and the values are for another. The pairs that F bridges at over 140° are Zn–F–Zn at 3.76 to 3.92 Å (156 to 169°).", "This is the lowest state found from seven collinear starts. The list's distances and energies, per Zn, are from rougher runs with fewer k-points, on the structure relaxed from parallel spins. With the two compared states relaxed and with the full k-points, the best other state lies 0.1 meV per Zn higher. The list leaves out the state without moments, which lies at +13.6.", "The ground state's Fermi level lies about 0.4 eV below a gap of about 5.2 eV, with 1 hole between them for every 12 atoms. It is a half-metal, with its gap in the majority spin. The polarisation's average reaches an edge of that gap, so the polarisation isn't a half-metal's 100% in the other spin, and the crystal may only be near one."]}}